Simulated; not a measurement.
{"material": "A free film of monoclinic (P2₁/c) HfO2 with (-101) faces, 8 layers of cations thick, at its crystal's own lattice, with 3 × (HCl taken up) on each face of the cell", "series": ["A free film of monoclinic (P2₁/c) HfO2 with (-101) faces, 8 layers of cations thick, at its crystal's own lattice, with both faces ended alike. What changes is the ending.", "A free film of HfO2 with faces that come from the fluorite cube's {110}, 8 layers of cations thick, at its crystal's own lattice, with 3 × (HCl taken up) on each face of the cell. What changes is the phase and its face.", "A free film of monoclinic (P2₁/c) HfO2 with (-101) faces, 8 layers of cations thick, at its crystal's own lattice, with n × (HCl taken up) on each face of the cell. What changes is the number n.", "A free film of a compound in the phase monoclinic (P2₁/c) with (-101) faces, 8 layers of cations thick, at its crystal's own lattice, with 3 × (HCl taken up) on each face of the cell. What changes is the compound."], "method": "Plane-wave PAW DFT in VASP 6.6.1, with static nuclei and a 600 eV cutoff, on a neutral periodic film of Hf16O32Cl6H6 with 14 Å of vacuum and a dipole correction. It was cut from the crystal's r²SCAN+rVV10 structure (indexed on a cell of 5.087, 5.183 and 5.249 Å at 90.0°, 99.3° and 90.0°), with a face of 5.183 × 6.693 Å at 90.0°. Energies are on a 2×1 k-mesh that is shifted off Γ. Levels are on a 2×2 one with Γ, which can miss a band's edge, and so are HSE06's energies, as differences from r²SCAN+rVV10's. One-shot HSE06 is HSE06's energy and levels on r²SCAN+rVV10's orbitals, without self-consistency. There is no vibrational energy, substrate or electrode. The learned potential PET-MAD, with an electrostatic term of ours, relaxed 765 arrangements of a face on 2 cuts of the crystal, with the inside held, and then 59 whole films. It also relaxed 5 starts made from the forms that like films take at another thickness or strain, in a smaller cell or in a like compound. With steps from PET-MAD, r²SCAN+rVV10 relaxed 5 structures, and this is the lowest that keeps the phase. The others ended +0.06, +0.06, +0.07 and +0.10 eV from it. No larger cell was searched, and no other phase unless this film or a like one fell into it. Every atom was free, with no symmetry. The other functionals' values are single points on that structure and on its crystal's. By our own marks, a film keeps its phase if at most a twentieth of its middle layers' bonds break, as few are new, and as vectors they lie within 0.42 Å of the crystal's on average. A bond that moves by over 1.2 Å counts as broken.", "known_errors": ["We have no measured energy for this sort of ending.", "The crystals' ionisation energies in HSE06, one-shot or self-consistent, against 9 from photoemission on oxides and GaN: 7% off on average (our mark is 10%), and 3 are too large in size; the changes between them are 71% off (mark 50%), and 24 of 27 go the right way. This missed our marks.", "A search with twice the effort, from another seed, found a lower form, by over 0.02 J/m², in 3 of 34 films with an ending or moved ions that keep their phase. The largest gain was 0.09 J/m², or 8% of their mean surface energy.", "The records give the forms so found, but a film with no such start may have missed as much.", "With hydrogen on the faces, the levels depend on which of several nearly tied arrangements is lowest. In 33 of our first 94 watered films with several forms, those within 0.1 eV of each other differed by over 0.5 eV in the vacuum's step, and by up to 1.9 eV, or 30% of an ionisation energy.", "In PBEsol, Quantum ESPRESSO's energies for each area differ from VASP's by 1.1% on average, in 82 of our bare films.", "On average over the 348 of our bare HfO2 films that had both, one-shot HSE06 differs from self-consistent HSE06 by 0.3% in the energy for each area, +0.05 eV (+0.6%) in the ionisation energy and +0.13 eV (+2.5%) in the gap.", "Another code, our DFT code, with its own PAW files, puts the polar, antipolar and tetragonal crystals' r²SCAN+rVV10 energies over the monoclinic's within 2.1 meV per cation of VASP's, and within 3.5%."], "doubts": ["Some of these results are doubtful; see the notes after them."], "thickness_at_the_crystal's_density_nm": 1.57, "r²SCAN+rVV10_phase": "Of the 78 bonds that its middle has as cut, it has broken 0, and it has made 0 new. As vectors they lie 0.03 Å from the crystal's. The coordination there is 6.8. So it keeps its phase.", "energies": {"about": "The film's energy over that of its crystal and the gases, for the area of its two faces, so it's their mean. The cell takes up 6 HCl, as free molecules at 0 K.", "surface_energy_J_per_m2": {"r²SCAN+rVV10": -0.144, "r²SCAN": -0.163, "PBEsol": -0.192, "LDA": -0.386, "one-shot HSE06": -0.126}, "the_compound's_usual_phase": "monoclinic (P2₁/c)", "the_film's_energy_over_that_phase's_crystal_and_the_gases_meV_per_cation": {"r²SCAN+rVV10": -39.1, "r²SCAN": -44.1, "PBEsol": -51.9, "LDA": -104.4, "one-shot HSE06": -34.0}, "coverage": "8.65 × (HCl taken up) per nm²", "energy_of_the_change_from_the_bare_film_eV": {"for": "each (HCl taken up)", "r²SCAN+rVV10": -1.44, "r²SCAN": -1.283, "PBEsol": -1.218, "LDA": -1.515, "one-shot HSE06": -1.153, "methods_agree_on_the_sign": "yes"}}, "r²SCAN+rVV10_stress": {"about": "The film's stress beyond its crystal's, as the mean of its two faces. It's positive where a face would shrink, and x is along the cell's first axis.", "surface_stress_N_per_m": {"xx": 0.18, "yy": 0.25, "xy": 0.0}}, "levels_eV": {"the_top's_vacuum_over_the_bottom's": {"r²SCAN+rVV10": -0.01, "r²SCAN": -0.01, "PBEsol": -0.01, "LDA": -0.01}, "about_the_edges": "Against the vacuum beside each face. The film's own edges are its last filled and first empty levels, wherever in the film they lie. The crystal's edges are those of the bulk, placed by the mean potential at the middle layers' cations, so they leave out surface states and confinement.", "the_film's_own_edges": {"r²SCAN+rVV10": {"top": {"ionisation_energy": 8.34, "electron_affinity": 4.16}, "bottom": {"ionisation_energy": 8.35, "electron_affinity": 4.17}, "gap": 4.18}, "one-shot HSE06": {"top": {"ionisation_energy": 9.02, "electron_affinity": 3.69}, "bottom": {"ionisation_energy": 9.03, "electron_affinity": 3.7}, "gap": 5.33}}, "the_crystal's_edges": {"r²SCAN+rVV10": {"top": {"ionisation_energy": 8.79, "electron_affinity": 4.23}, "bottom": {"ionisation_energy": 8.79, "electron_affinity": 4.24}, "gap": 4.55}, "one-shot HSE06": {"top": {"ionisation_energy": 9.52, "electron_affinity": 3.77}, "bottom": {"ionisation_energy": 9.53, "electron_affinity": 3.78}, "gap": 5.76}}, "change_in_the_crystal's_ionisation_energy_from_the_bare_film_as_the_faces'_mean": {"r²SCAN+rVV10": 1.75, "one-shot HSE06": 1.75, "methods_agree_on_the_sign": "yes"}}, "r²SCAN+rVV10_structure": {"about": "Coordinations are Hoppe's effective ones, with their weighted bond lengths. An anion's charge is Bader's, with its hydrogens'. A face's anions are those down to 1.2 Å under its outer layer of cations.", "space_group_within_0.05_A": "P2_1", "its_cut_leaves_two_like_faces": true, "the_crystal": {"coordination": 6.8, "bond_A": 2.125, "bader_charge_e": 2.65, "anions": ["4 O on 3 cations at 2.08 Å, -1.30 e", "4 O on 4 cations at 2.19 Å, -1.35 e"]}, "layers_of_cations_from_the_top": {"coordination": [6.2, 6.8, 6.8, 6.8, 6.8, 6.8, 6.8, 6.2], "bond_A": [2.178, 2.128, 2.125, 2.125, 2.126, 2.125, 2.128, 2.178], "bader_charge_e": [2.62, 2.66, 2.65, 2.65, 2.65, 2.65, 2.66, 2.62]}, "spacings_between_them_A": [1.96, 1.977, 1.969, 1.973, 1.969, 1.977, 1.96], "their_changes_from_the_crystal's_percent": [-0.4, 0.5, 0.0, 0.2, 0.0, 0.4, -0.5], "each_face's_anions_and_any_foreign_ones_inside": {"top": ["2 Cl on 1 cation at 2.42 Å, -0.66 e", "1 ClH on 0 cations, +0.00 e", "3 O on 3 cations at 2.08 Å, -1.29 e", "1 OH on 2 cations at 2.12 Å, -0.66 e", "1 OH on 3 cations at 2.23 Å, -0.70 e"], "bottom": ["2 Cl on 1 cation at 2.42 Å, -0.66 e", "1 ClH on 0 cations, +0.00 e", "3 O on 3 cations at 2.08 Å, -1.29 e", "1 OH on 2 cations at 2.12 Å, -0.66 e", "1 OH on 3 cations at 2.23 Å, -0.70 e"]}, "cell_A": [[5.183, 0.0, 0.0], [0.0, 6.693, 0.0], [0.0, 0.0, 35.9]], "fractional_positions": {"Cl": "0.8283 0.6416 0.8050; 0.0023 0.1524 0.7649; 0.3312 0.6101 0.7395; 0.8314 0.9071 0.2606; 0.5039 0.3662 0.2350; 0.3280 0.8784 0.1950", "H": "0.9141 0.4712 0.7936; 0.8024 0.7776 0.7430; 0.6201 0.4363 0.7176; 0.1204 0.0816 0.2824; 0.3035 0.7403 0.2569; 0.4152 0.0483 0.2065", "O": "0.8372 0.8039 0.7168; 0.7464 0.3904 0.6986; 0.2117 0.3113 0.6812; 0.1838 0.8934 0.6703; 0.6723 0.0673 0.6623; 0.7490 0.6443 0.6421; 0.2653 0.5828 0.6330; 0.3428 0.1561 0.6110; 0.8384 0.3224 0.6076; 0.7604 0.9038 0.5863; 0.2431 0.8349 0.5787; 0.1612 0.4186 0.5566; 0.6601 0.5809 0.5532; 0.7416 0.1641 0.5312; 0.2587 0.0941 0.5236; 0.3410 0.6781 0.5016; 0.8411 0.8398 0.4984; 0.7586 0.4239 0.4764; 0.2416 0.3538 0.4687; 0.1601 0.9369 0.4467; 0.6612 0.0993 0.4434; 0.7430 0.6831 0.4212; 0.2604 0.6141 0.4136; 0.3384 0.1956 0.3923; 0.8429 0.3618 0.3890; 0.7654 0.9353 0.3670; 0.2490 0.8736 0.3579; 0.1720 0.4507 0.3377; 0.6833 0.6245 0.3298; 0.7118 0.2066 0.3187; 0.2466 0.1275 0.3014; 0.3376 0.7140 0.2831", "Hf": "0.9636 0.0935 0.6993; 0.0506 0.6020 0.6847; 0.5338 0.3493 0.6449; 0.4648 0.8697 0.6299; 0.9592 0.6101 0.5900; 0.0410 0.1290 0.5747; 0.5410 0.8701 0.5351; 0.4593 0.3883 0.5198; 0.9592 0.1296 0.4801; 0.0410 0.6478 0.4649; 0.5409 0.3889 0.4253; 0.4592 0.9078 0.4100; 0.9649 0.6482 0.3701; 0.0338 0.1687 0.3551; 0.5508 0.9159 0.3153; 0.4636 0.4244 0.3007"}}, "notes_on_the_results": {"doubts": ["Some of its molecules are on no cation, and can turn at little cost, so its levels and the vacuum's step are those of just one of many nearly tied arrangements."]}, "run_times": ["a crystal's r²SCAN+rVV10 relaxation in VASP, with steps from PET-MAD (12 atoms): 473 s on 16 vCPUs (AMD EPYC).", "a search of the faces with the learned potential PET-MAD, 7 runs (48 to 60 atoms): 101 to 977 s each on 16 vCPUs (AMD EPYC).", "a film's r²SCAN+rVV10 relaxation in VASP, with steps from PET-MAD, 6 runs (48 to 60 atoms): 310 to 1,005 s each on 16 vCPUs (AMD EPYC, Intel Xeon).", "relaxations with the learned potential PET-MAD, 6 runs (48 to 60 atoms): 27 to 50 s each on 8 vCPUs (AMD EPYC, Intel Xeon).", "a film's single points in VASP, in r²SCAN+rVV10, r²SCAN, PBEsol and the LDA, with Bader's charges by critic2, 2 runs (48 to 60 atoms): 663 to 823 s each on 16 vCPUs (AMD EPYC).", "a film's one-shot HSE06 single point in VASP, after one in r²SCAN+rVV10, 2 runs (48 to 60 atoms): 652 to 1,282 s each on 16 vCPUs (AMD EPYC).", "a crystal's single points in VASP, in r²SCAN+rVV10, r²SCAN, PBEsol and the LDA, with Bader's charges by critic2 (12 atoms): 165 s on 8 vCPUs (Intel Xeon).", "a crystal's one-shot HSE06 single point in VASP, after one in r²SCAN+rVV10, 2 runs (12 atoms): 103 to 135 s each on 8 vCPUs (AMD EPYC, Intel Xeon).", "a crystal's single points in VASP, in r²SCAN+rVV10, r²SCAN, PBEsol and the LDA, with Bader's charges by critic2 (12 atoms): 176 s on 16 vCPUs (AMD EPYC).", "a film's HSE06 single point in VASP, after one in r²SCAN+rVV10 (48 atoms): 3,932 s on 32 vCPUs (AMD EPYC).", "a crystal's HSE06 single point in VASP, after one in r²SCAN+rVV10 (12 atoms): 998 s on 16 vCPUs (AMD EPYC).", "a molecule's r²SCAN+rVV10 relaxation in VASP, and its single points in the other functionals (2 atoms): 239 s on 16 vCPUs (AMD EPYC)."]}